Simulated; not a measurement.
{"formula": "BaBe(PO4)F", "space_group": "Cc", "property": "surface energy and band edges", "of": {"face": "(2 0 -1)", "terminations": ["half a plane of O, with O at 0.26 Å, BaBeP at 0.99 Å, 2 O at 1.70 Å and O at 1.98 Å beneath it as cut", "OF, with half a plane of O at 0.43 Å and BaBeP at 1.11 Å beneath it as cut"]}, "method": {"name": "r²SCAN on a slab", "program": "dft"}, "notes": ["The cut isn't flat, but goes round some atoms.", "The slab's two sides differ, so its energy and stress are their means, and any pair of numbers is in the order of the terminations.", "The slab is bare and stoichiometric. A learned potential (PET-OMat) chose its cut.", "The remaining notes are on the crystal's structure and ground state.", "The gap in r²SCAN is typically 20 to 30% too narrow, by our tests."], "caution": "Some of these results are doubtful; see the notes after them.", "structure": {"cell": {"a": 6.888, "b": 6.891, "c": 9.053, "beta": 111.98}, "sites": [["Ba", "4a", 0, 0.1255, 0], ["Be", "4a", 0.0933, 0.3831, 0.6643], ["P", "4a", 0.4303, 0.1362, 0.8349], ["O", "4a", 0.0075, 0.4354, 0.8029], ["O", "4a", 0.0871, 0.2067, 0.3406], ["O", "4a", 0.2148, 0.1767, 0.7023], ["O", "4a", 0.3985, 0.1256, 0.9951], ["F", "4a", 0.2468, 0.4558, 0.153]], "relaxed_in": "r²SCAN", "starting_structure": "a measured one from the Crystallography Open Database", "slab": {"atoms": 80, "thickness_A": 17.2, "surface_cell": {"a": 6.89, "b": 9.07, "gamma": 67.7}}}, "values": {"mean_surface_energy_J_per_m2": null, "ionisation_energy_eV": null, "electron_affinity_eV": null}, "ground_state": {"method": "r²SCAN", "program": "dft", "energy_above_hull_meV_per_atom": 0, "magnetic_order": "none"}, "notes_on_the_results": {"notes": ["Those differ slightly, which adds to the error of any difference between the runs, and can by itself fail a check.", "As cut, the slab has an electric field inside, from a polar cut or from charge that passes between its sides, and it wasn't relaxed. Another termination of this face needn't have one. Such a field tilts a slab's levels, and makes its energy depend on its thickness. So its figures are unreliable, and none is given as a value.", "The cut breaks 10.4 Ba–O (2.76 to 2.97 Å), 5.2 Ba–F (2.85 to 3.02 Å) and 3.5 Be–O (1.61 to 1.62 Å) bonds per nm², for the two new faces together.", "The remaining notes are on the crystal's structure and ground state.", "The crystal's relaxation began in space group P1 with 16 atoms in the primitive cell, and ended within 0.03 Å of the higher symmetry of space group Cc."], "on_the_method": {"known_error": "None applies, since it gives no value."}}, "run_times": {"this_property": ["The learned potential PET-OMat, first guess at the structure, which DFT may not use (16 atoms): 18 s on 4 vCPUs (AMD EPYC).", "The learned potential PET-OMat, screening and relaxations of candidate slabs, 5 runs (at most 128 atoms): from 3.0 min (1 face) to 16 min (15 faces) on 16 vCPUs (AMD EPYC), summing to 37 min.", "r²SCAN relaxation in a fixed cell, 2 runs (6 k-points, cell with vacuum): 35 s (48 atoms, 6 steps) and 61 s (80 atoms, 9 steps) on 16 vCPUs (AMD EPYC).", "r²SCAN single point, 18 runs: from 6 s (32 atoms, 3×3×3 k-mesh) to 4.8 min (96 atoms, 64 k-points, cell with vacuum) on 16 vCPUs (AMD EPYC), summing to 29 min.", "r²SCAN single point, 4 runs (16 atoms): from 18 s (63 k-points) to 28 s (90 k-points) on 4 vCPUs (AMD EPYC), summing to 92 s.", "r²SCAN single point with band energies (80 atoms, 9 k-points, bands at 17 k-points, cell with vacuum): 80 s on 16 vCPUs (AMD EPYC).", "r²SCAN single point with band energies, 2 runs (16 atoms, bands at 1 k-point): 13 s (32 k-points) and 16 s (50 k-points) on 4 vCPUs (AMD EPYC).", "HSE06 single point with band energies (16 atoms, 32 k-points, bands at 3 k-points): 23 s on 16 vCPUs (AMD EPYC).", "HSE06 single point (48 atoms, 4 k-points, cell with vacuum): 50 s on 16 vCPUs (AMD EPYC).", "r²SCAN single point, 2 runs (48 atoms, cell with vacuum): 82 s (25 k-points) and 6.4 min (144 k-points) on 16 vCPUs (AMD EPYC).", "Together these used 21 vCPU-hours.", "These runs were for 7 cuts of its faces together."]}}